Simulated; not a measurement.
{"formula": "In2CrF4", "space_group": "P2/m", "property": "electric field gradients and quadrupole couplings", "method": {"name": "r²SCAN+U+rVV10 (U = 1 eV on Cr)", "program": "dft", "known_error": "In our tests on 74 crystals, none a known magnet or with a U, 83 quadrupole couplings lay typically 10% from the measured ones, but small ones can be far off, and in four salts with nearly degenerate d orbitals Fe's Mössbauer splittings were mostly 1.6 to 3 times too large."}, "notes": ["The gradients are for atoms at rest. Vzz is the tensor's principal value of largest size. A coupling is the size of eQVzz/h, for the isotope's tabulated quadrupole moment Q (Stone, IAEA, INDC(NDS)-0833, 2021). A site's number counts its element's sites in the structure's order.", "Spin–orbit coupling is left out, which can move the gradients at and beside In. In our tests it moved some heavy elements' by next to nothing, and Bi's in Bi₂Se₃ by over half.", "The gradients are those of the magnetic state, whose order, uneven filling of the orbitals or slight distortion can give a site a gradient or an asymmetry that the structure's symmetry forbids. Where it makes a site's atoms differ, the largest is given. An NQR line leaves out the hyperfine field of that order, which would split it.", "The remaining notes are on the crystal's structure and ground state.", "r²SCAN+U+rVV10 can choose the wrong magnetic order, or give one to a crystal that really has none."], "caution": "Some of these results are doubtful; see the notes after them.", "structure": {"cell": {"a": 4.926, "b": 3.127, "c": 7.743, "beta": 106.65}, "sites": [["In", "2m", 0.3109, 0, 0.6232], ["Cr", "1b", 0, 0.5, 0], ["F", "2m", 0.0762, 0, 0.8524], ["F", "2n", 0.443, 0.5, 0.1811]], "relaxed_in": "r²SCAN+U+rVV10 (U = 1 eV on Cr)", "starting_structure": "a calculated one from the Alexandria database"}, "values": {"sites": {"In": {"Vzz_1e21_V_per_m2": 4.46, "asymmetry": 0.26, "Vzz_axis": "at 84° to its shortest bond (to F)", "isotope": "115In", "quadrupole_coupling_size_MHz": 83.3, "highest_NQR_line_MHz": 13.8}, "Cr": {"Vzz_1e21_V_per_m2": -10.6, "asymmetry": 0.39, "isotope": "53Cr", "quadrupole_coupling_size_MHz": 38.6, "highest_NQR_line_MHz": 19.8}, "F1": {"Vzz_1e21_V_per_m2": -7.5, "asymmetry": 0.01}, "F2": {"Vzz_1e21_V_per_m2": -5.97, "asymmetry": 0.37}}}, "ground_state": {"method": "r²SCAN+U+rVV10", "program": "dft", "energy_above_hull_meV_per_atom": 155, "magnetic_order": "antiferromagnetic", "kind_of_order_is_decided_in_this_method": false}, "notes_on_the_results": {"notes": ["At In, a coarser mesh of k-points changes the gradient by 17%.", "By Löwdin's projections, In's p orbital along the axis of Vzz holds 0.42 electrons, and the two across it 0.42 each on average. These counts move charge from anions to cations, so they compare only between sites with like neighbours, and to about 0.03 electron. In our tests an imbalance of under 0.2 electron followed the gradient poorly.", "At Cr, F1 and F2, a coarser mesh of k-points may change the gradient by up to a quarter, or by 0.04 × 10²¹ V/m² where it is small.", "The remaining notes are on the crystal's structure and ground state.", "The crystal's strongest bonds, judged by their lengths, formed layers before its relaxation, and now form a three-dimensional network.", "The magnetic order is undecided, since the lowest states are too close to rank with confidence.", "The electrons with a U may settle in several states, and this is the lowest that a search found in this cell.", "The crystal comes out as a metal with its U, which suits insulators: a U favours moments, and an order of charges or orbitals that would open a gap can be missed."]}, "run_times": {"this_property": ["r²SCAN+U+rVV10 single point with electric field gradients, 2 runs (14 atoms, spin-polarised): 34 s (400 k-points) and 43 s (770 k-points) on 16 vCPUs (AMD EPYC).", "r²SCAN+U+rVV10 single point (14 atoms, 384 k-points, spin-polarised): 62 s on 16 vCPUs (AMD EPYC).", "Together these used 37 vCPU-minutes."]}}